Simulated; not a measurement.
{"formula": "NiFe2O4", "space_group": "Imma", "property": "each d shell's own U and V, and the gap and moments with them", "method": {"name": "linear response for U and V in r²SCAN, starting from the crystal as relaxed in r²SCAN+U (U = 2.4 eV on Ni and 2.5 eV on Fe)", "program": "dft", "settings": {"element": "Fe"}, "run_in": "r²SCAN+U+V", "as_run": ["The DFT code calculated U and V by linear response in r²SCAN, from small finite shifts of the levels, in the ground state's magnetic order and with no atom moved, and repeated that until they were self-consistent."], "by_quantity": ["band gap, spin moment of Fe: r²SCAN with its own U and V"], "in_general": "U, the repulsion within a d shell, and V, that with the ligands' p shells, come from their occupations' response to shifted levels, self-consistently in r²SCAN, on the ground state's structure and magnetic order. A U belongs to its functional and orbitals, here the 2+ ions'. Gaps missed measured ones by 0.4 eV on average in chlorides, bromides and chalcogenides, and 1 in oxides. MnF₂'s is over 3 eV too narrow. The DFT code calculates the states, their responses and each U and V. Our own scripts take means, gaps and orbitals' shares from its outputs, and the middle of any V that it gives only as a range.", "caveats": ["U and V are calculated, but the orbitals on which they act were chosen here partly for giving gaps nearer to some measured ones, perhaps including this crystal's.", "The real crystal is a cubic inverse spinel, with Ni and Fe mixed on the octahedral sites. This is an ordered model of it, in Imma, whose a and b axes lie at 45° to the cube's."]}, "notes": ["The DFT code calculated U and V by linear response in r²SCAN, from small finite shifts of the levels, in the ground state's magnetic order and with no atom moved, and repeated that until they were self-consistent."], "values": {"mean_U_by_linear_response_in_r²SCAN_in_eV": 5.39, "mean_V_to_the_ligands_by_linear_response_in_r²SCAN_in_eV": 1.07, "band_gap_by_r²SCAN+U+V_in_eV": 2.99, "band_gap_by_r²SCAN+U_with_its_own_U_and_no_V_in_eV": 2.78, "largest_moment_of_an_atom_by_r²SCAN+U+V_in_μB": 4.02}, "structure": {"cell": {"a": 5.931, "b": 5.904, "c": 8.333}, "sites": [["Ni", "4a", 0, 0, 0], ["Fe", "4c", 0.25, 0.25, 0.25], ["Fe", "4e", 0, 0.25, 0.6211], ["O", "8h", 0, 0.0145, 0.2481], ["O", "8i", 0.2411, 0.25, 0.0095]], "relaxed_in": "r²SCAN+U (U = 2.4 eV on Ni and 2.5 eV on Fe)", "starting_structure": "a calculated one from the Materials Project"}, "notes_on_the_results": {"notes": ["U: Fe1 5.19, Fe2 5.59 and Ni 7.01 eV. V: Fe–O 1.33 eV at 1.88 Å and 0.90 eV at 2.03 Å, with 0.91 to 1.28 eV at lengths between; Ni–O 0.92 eV at 2.06 Å.", "Raising the d levels of one Fe atom drives electrons out of its shell at 0.172 per eV with the potential held, and at 0.0929 once the other electrons have responded, on average over the Fe atoms. U is roughly the difference of those two rates' reciprocals.", "Occupations of the natural d orbitals, out of 1: Fe1, 5.68 electrons, majority 1.00 × 5 and minority 0.26 × 2, 0.06 × 3; Fe2, 5.76 electrons, majority 0.99 × 5 and minority 0.19 × 3, 0.11 × 2; Ni, 8.19 electrons, majority 1.00 × 5 and minority 0.99 × 3, 0.11 × 2.", "Band gap: U and V give 2.99 eV, the same U alone gives 2.78 eV, and plain r²SCAN gives 0.74 eV.", "Moments within atomic spheres, with U and V, with the same U alone and with neither, in turn: Fe1 4.02, 4.07 and 3.83; Fe2 3.81, 3.89 and 3.57; Ni 1.72, 1.75 and 1.56 μB.", "Within 0.3 eV of the k-mesh's band edges, the valence band is 86% O p, 8% Ni d and 6% Fe d, and the conduction band 93% Fe d and 3% O p. Here d is counted on the 2+ ions' orbitals. So large a U sinks the filled d levels too far: the top came out mostly O p even in oxides whose real top is a 3d shell's, such as LiCoO₂, so this can't show whether the real top is d or p.", "The valence band's top has the majority spin, by 0.56 eV, and the conduction band's bottom has the minority spin, by 0.75 eV."]}, "run_times": {"this_calculation": ["r²SCAN+U+V self-consistent Hubbard parameters by finite-difference linear response in the cell and a supercell, with ground states and bands (112 atoms, 1 k-point, spin-polarised): 24 min on 60 vCPUs (AMD EPYC)."]}}